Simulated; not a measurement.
{"formula": "FeTaTe2", "space_group": "Cm", "property": "band gap and magnetic moments under pressure", "method": {"name": "r²SCAN+rVV10, from cells of slightly less and more volume with the shape and atoms relaxed, at 0 K", "program": "dft", "known_error": "In our tests of r²SCAN on nine mostly stiff crystals without moments, the gap's dE/d ln V was on average 1.0 eV from the measured one and its dE/dP 7 meV per GPa, though a soft crystal's error per GPa can be many times that, and those tests say nothing of a magnet's slopes."}, "notes": ["Its molecules, chains or layers are only weakly bound to one another, so the modulus, and any slope per GPa, is rough.", "The slopes leave out spin–orbit coupling, which can change them.", "The remaining notes are on the crystal's structure and ground state.", "r²SCAN's large moments can open a gap in a chalcogenide or pnictide of Fe, Co or Ni that is really a metal, as FeSe is, though a real gap may also be over twice as wide.", "r²SCAN+rVV10 can choose the wrong magnetic order, or give one to a crystal that really has none.", "r²SCAN puts the magnetic metals Cr, Fe and Co too low in energy beside many of their compounds, so this crystal's energy above the hull may be too high."], "caution": "Some of these results are doubtful; see the notes after them.", "structure": {"cell": {"a": 7.028, "b": 4.061, "c": 6.82, "beta": 90.24}, "sites": [["Fe", "2a", 0, 0, 0], ["Ta", "2a", 0.3375, 0, 0.1397], ["Te", "2a", 0.0062, 0, 0.3811], ["Te", "2a", 0.6676, 0, 0.8595]], "relaxed_in": "r²SCAN+rVV10", "starting_structure": "a calculated one from the Alexandria database"}, "values": {"gap_slope_with_pressure_meV_per_GPa": -5.1, "gap_slope_with_log_volume_eV": 0.16, "least_direct_gap_slope_with_log_volume_eV": null, "log_moment_slope_with_log_volume": 0.83, "hydrostatic_bulk_modulus_GPa": 32.3}, "ground_state": {"method": "r²SCAN+rVV10", "program": "dft", "energy_above_hull_meV_per_atom": 98, "band_gap_eV": 0.28, "band_gap_with_spin_orbit_eV": 0.19, "magnetic_order": "antiferromagnetic"}, "notes_on_the_results": {"notes": ["With 1% less and more volume (steps of 0.01 in ln V), and the shape and atoms relaxed, in the same magnetic order, the pressure changes by +0.34 and −0.30 GPa, which is a bulk modulus of 32.3 GPa. Each 1% of volume changes a by 0.09%, b by 0.10% and c by 0.81%, and the angles too.", "The r²SCAN+rVV10 gap changes by −1 meV when squeezed and by +2 meV when stretched, so dE/d ln V is 0.16 eV and dE/dP is −5.1 meV per GPa.", "The least direct gap changes by +7 meV when squeezed and by −12 meV when stretched. Those make no single slope. The squeezed side alone gives a dE/d ln V of −0.73 eV and the stretched side −1.20, and neither counts as a result.", "The integral of the spin density's size, which is 0.51 μB per atom, changes by −0.84% when squeezed and by +0.82% when stretched, so d ln m/d ln V is 0.83.", "A slope of under 1 eV in the volume is within the method's error, so even its sign is unsure.", "The remaining notes are on the crystal's structure and ground state.", "The crystal's structure is within 0.1 Å of space group P3m1.", "Another structure of this formula, one built by analogy with a form of CoTaTe₂, in space group P2_1/c, lies 50 meV per atom below the crystal."]}, "run_times": {"this_property": ["r²SCAN+rVV10 relaxation in a fixed cell, 7 runs (8 atoms, 192 k-points, spin-polarised): from 10 s (1 step) to 51 s (4 steps) on 16 vCPUs, summing to 4.3 min.", "r²SCAN+rVV10 single point with band energies, 3 runs (8 atoms, 192 k-points, bands at 208 k-points, spin-polarised): 23 to 49 s each on 16 vCPUs, summing to 96 s.", "Together these used 94 vCPU-minutes."]}}